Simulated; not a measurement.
{"formula": "BaPt2Si2", "space_group": "C2/c", "property": "optical response and colour of a metal", "method": {"name": "r²SCAN", "program": "dft", "known_error": "In our tests on 21 metals, its reflectance near 633 nm missed the measured one by 4 percentage points in the median, but by 19 to 28 in copper, TiN and AuAl₂, and in an earlier test by 38 in VN."}, "notes": ["The spectrum is that of independent particles, without local fields or spin–orbit coupling. The free electrons' damping isn't calculated, but taken as 0.1 eV. The transitions between bands are smeared by 0.1 eV, and their lifetimes, which would smooth peaks and dips, are left out.", "A reflectance is a flat surface's at normal incidence, and the colour is that of its mirror reflection in daylight. They and ε are means over polarisations. The film is free-standing and has that mean ε, and the sunlight is AM1.5G. The sphere is far smaller than the wavelength, and a value for a range is a mean over photon energy.", "The lowest plasmon is taken as the first energy at which ε₁ rises through zero with an ε₂ under 2, or under 5 if that zero is sharp. The strongest peak of energy loss can lie far higher. Over 8 eV ε₁ often grazes zero, so the plasmon can be many eV wide, and another zero could have counted. Its energy hasn't been tested against measurement."], "structure": {"cell": {"a": 10.798, "b": 6.907, "c": 7.775, "beta": 131.99}, "sites": [["Ba", "4e", 0, 0.1188, 0.25], ["Pt", "8f", 0.1212, 0.3998, 0.7097], ["Si", "8f", 0.1771, 0.3422, 0.0653]], "relaxed_in": "r²SCAN", "starting_structure": "a guess, made by putting other elements into another crystal's structure, and relaxing or resizing it with learned potentials"}, "values": {"unscreened_plasma_energy_of_free_electrons_eV": 2.82, "least_unscreened_plasma_energy_over_polarisations_eV": 2.38, "polarisation_of_plasmon_and_onset": "in the direction in which the crystal conducts best", "lowest_plasmon_eV": 12.97, "interband_onset_eV": null, "reflectance_percent": {"450 nm": 41, "550 nm": 44, "633 nm": 47, "650 nm": 47}, "permittivity_at_633_nm": {"ε1": 2.5, "ε2": 16}, "interband_ε2": {"0.5 eV": 24, "0.75 eV": 15, "1 eV": 20, "1.25 eV": 25, "1.5 eV": 20, "2 eV": 15, "3 eV": 9.9, "5 eV": 6.4}, "colour_CIELAB": {"L*": 73, "a*": 2, "b*": 4, "C*": 4}, "sunlight_absorbed_by_an_opaque_piece_percent": 52, "daylight_through_a_10_nm_film_percent": 33, "width_of_hyperbolic_range_eV": 0.0, "absorption_of_a_small_sphere_in_water_um2_per_um3": {"400 to 700 nm": 19, "700 to 1350 nm": 6.0}, "mean_interband_ε2_from_800_to_2500_nm": 20}, "ground_state": {"method": "r²SCAN", "program": "dft", "energy_above_hull_meV_per_atom": 0, "magnetic_order": "none"}, "notes_on_the_results": {"notes": ["The free electrons' plasma energy is 2.82 eV (3.1 at 3° from a, 2.9 along b and 2.4 nearly perpendicular to the ab plane). The plasmon is given for light polarised in the direction in which the crystal conducts best. That polarisation's ε₁ first rises through zero at 0.84 eV, but with an ε₂ of 19 that is too damped to count as a plasmon. The lowest zero that is sharp, or has little loss, is the plasmon at 12.97 eV.", "Up to 8 eV, the mean ε₂ of the transitions between bands has a local peak of 25 at 1.3 eV. For light polarised in the direction in which the crystal conducts best, the ε₂ of the transitions between bands is already over 1 at 0.3 eV, the lowest energy that is looked at, so no onset is given. A clear window, in which it stays under 1 just above the plasmon, is looked for only where the plasmon lies under 5 eV.", "At 633 nm, depending on the polarisation, the reflectance runs from 46 to 48%, a contrast of 2 points.", "The absorption of a small sphere of it in water has no strong, clear peak between 0.5 and 5 eV, but rises to 56 μm² per μm³ by 5 eV. The sphere's plasmon needs ε₁ near −3.5 and a small ε₂.", "From 5.47 eV to 7.24 eV, ε₁ is negative for one polarisation and positive for another, and that is the widest of several such stretches. But to count as hyperbolic it has to be larger in size than ε₂ in both, and no such range is 0.05 eV wide. Within that stretch it comes nearest at 6.43 eV, where ε is −0.92 + 5.3i at 52° from a and 0.94 + 5.5i at 10° from c."]}, "run_times": {"this_property": ["r²SCAN single point with independent-particle optics (10 atoms, 294 k-points, 92 empty bands, k·p interpolation between the k-points): 14 min on 16 vCPUs (AMD EPYC)."]}}